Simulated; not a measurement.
{"subject": "Segregation of Ru in place of Si to the coincidence interface of Si-terminated CoSi2(111) with N-terminated WC-type TaN(0001)", "series": ["Guests in place of Si at the coincidence interface of Si-terminated CoSi2(111) with N-terminated WC-type TaN(0001), in which the guest changes", "Ru in place of Si at the interfaces of CoSi2 (fluorite), in which the other material or the faces that meet changes"], "method": "Plane-wave PAW r²SCAN, at a cutoff of 510 eV, with no spin–orbit coupling, zero-point energy or entropy. The periodic cell has 189 sites and one guest for every 0.86 nm² of the interface, 9.9 Å from its images. Its size is fixed, and its second interface, whose atoms are held, is 15.2 Å away across the CoSi2. The learned potential PET-MAD proposed forms at the interface from 83 starts. r²SCAN relaxed 7 of those forms, mostly the likeliest to be lowest. The perfect crystal, in a cell of 96 sites, was searched likewise. Throughout, the perfect crystal included, the guest replaces one Si atom. It may prefer another sort of site, which isn't compared here. A guest beside a vacancy wasn't tried, and a large one may lie lower there. Nor was it tried on the sites of the TaN or inside that, where it may lie lower. Relaxations ran to 0.015 eV/Å, looser than the program's default, on 4 k-points with a Gaussian smearing of 0.25 eV. Each energy is a single point on 28 k-points, at a smearing of 0.15 eV, with a search for lower electronic states, extrapolated to no smearing. In those the program solves a few k-points and interpolates to the rest, which isn't its default, and the search's trials take a coarser mesh. The other cells' meshes are about as dense. The other methods are such single points on r²SCAN's lowest structures, scaled to their own volume of CoSi2: PBEsol (480 eV, lengths × 0.9993) and RPBE (480 eV, lengths × 1.0144). Neighbours are an element's atoms up to 1.25 times as far as its nearest. A segregation energy is a form's energy less that of the guest's lowest form in the perfect crystal, so a negative one means that the interface binds it. Whether the guest would dissolve or precipitate isn't tested.", "known_errors": "In our tests on 6 cases at interfaces, twice the area moved the lowest segregation energy by 0.04 eV on average (8% of the mean size, and at most 0.11 eV), and the change in the work of separation by 0.07 eV on average (8% of the mean size, and at most 0.18 eV). Harder searches on other potentials found a form over 0.05 eV lower, in the bulk or at the interface, in none of 20 random cases, and on the faces in 4 of 20. None of those tests had a compound wire or SiO2. ", "lab_check": "Too few measurements could be compared to pass or fail our segregation energies at interfaces. Against the only one, a loosely measured enthalpy at Al's interface with Al₂O₃, r²SCAN bound the guest too weakly, by 57% of the measured size.", "clean_interface": {"method": "r²SCAN", "surface_cells_of_wire_and_partner": [7, 12], "angle_between_their_shortest_lattice_vectors_deg": 10.9, "wire_strain_percent": 0, "partner_principal_strains_percent": [-2.2, -2.2], "wire_thickness_A": 15.2, "partner_thickness_A": 9.9, "wire_atoms_in_a_full_layer": 21, "wire_atoms_added_at_the_interface": 0, "wires_outer_layers": [{"atoms": 21, "spacing_from_the_partners_first_layer_A": 2.14}], "pairs_across_the_interface": {"Co-N": {"shortest_A": 2.03, "within_2.36_A": {"pairs_per_nm2": 7.0, "mean_A": 2.12}}, "Co-Ta": {"shortest_A": 3.08, "within_3.55_A": {"pairs_per_nm2": 3.5, "mean_A": 3.29}}, "Si-N": {"shortest_A": 1.7, "within_2.18_A": {"pairs_per_nm2": 14.0, "mean_A": 1.8}}, "Si-Ta": {"shortest_A": 2.53, "within_3.37_A": {"pairs_per_nm2": 12.8, "mean_A": 3.0}}}, "a_layer_of_the_wire": "It has 3 planes, over which its values are means. The outermost plane is 1.38 Å from the partner's first layer.", "work_of_parting_one_layer_within_the_wire_J_m2": 3.07, "found_by": "learned potentials' searches over translations and the number of the wire's formula units, with the lowest forms relaxed in r²SCAN. The orientation and termination were chosen, and the interface was kept sharp."}, "in_the_perfect_crystal": [{"form": "in place of Si", "r²SCAN": {"site_without_the_guest": {"neighbours": "4 Co at a mean 2.30 Å and 6 Si at a mean 2.66 Å", "Voronoi_volume_A3": 13.5}, "guest_to_neighbours_A": {"Co": [2.3, 2.31, 2.31, 2.31], "Si": [2.68, 2.68, 2.68, 2.68, 2.68, 2.68]}, "guest_Voronoi_volume_A3": 13.7, "largest_move_of_the_host_A": 0.03, "guest_Bader_charge_e": -0.09, "guest_Hirshfeld_moment_muB": 0.0}, "PBEsol": {"guest_Hirshfeld_moment_muB": 0.0}, "RPBE": {"guest_Hirshfeld_moment_muB": 0.0}}], "at_the_interface": [{"form": "in place of Si, 1.8 Å from the plane", "such_places_per_nm2": 1.17, "r²SCAN": {"site_without_the_guest": {"neighbours": "4 Co at a mean 2.36 Å, 5 Si at a mean 2.60 Å and 4 N at a mean 3.46 Å", "Voronoi_volume_A3": 13.2}, "guest_off_that_site_A": 0.68, "guest_to_neighbours_A": {"Si": [2.42, 2.42, 2.46, 2.53, 2.55, 2.82], "N": [2.48], "Co": [2.52, 2.75, 2.75, 2.84]}, "guest_Voronoi_volume_A3": 13.2, "largest_move_of_the_host_A": 0.81, "guest_Bader_charge_e": -0.45, "guest_Hirshfeld_moment_muB": 0.0, "segregation_energy_eV": -0.59}, "PBEsol": {"guest_Hirshfeld_moment_muB": 0.0}, "RPBE": {"guest_Hirshfeld_moment_muB": 0.0}}, {"form": "off its site, 2.7 Å from the plane, with one Si site left empty 2.5 Å away", "such_places_per_nm2": 1.17, "r²SCAN": {"site_without_the_guest": {"neighbours": "4 Co at a mean 2.29 Å, 5 Si at a mean 2.69 Å and 3 N at a mean 3.25 Å", "Voronoi_volume_A3": 13.3}, "guest_off_that_site_A": 2.5, "guest_to_neighbours_A": {"Si": [2.34, 2.34, 2.41, 2.42, 2.42, 2.67, 2.67], "Co": [2.56, 2.65, 2.65, 2.78, 2.78, 2.8]}, "guest_Voronoi_volume_A3": 11.6, "largest_move_of_the_host_A": 0.38, "guest_Bader_charge_e": -0.92, "guest_Hirshfeld_moment_muB": 0.0, "segregation_energy_eV": -0.56}}, {"form": "off its site, 2.6 Å from the plane, with one Si site left empty 2.2 Å away", "such_places_per_nm2": 1.17, "r²SCAN": {"site_without_the_guest": {"neighbours": "4 Co at a mean 2.37 Å and 6 Si at a mean 2.65 Å", "Voronoi_volume_A3": 13.7}, "guest_off_that_site_A": 2.24, "guest_to_neighbours_A": {"Si": [2.33, 2.34, 2.4, 2.43, 2.47, 2.63, 2.72], "Co": [2.56, 2.66, 2.72, 2.77, 2.83, 2.84]}, "guest_Voronoi_volume_A3": 11.9, "largest_move_of_the_host_A": 0.47, "guest_Bader_charge_e": -0.88, "guest_Hirshfeld_moment_muB": 0.0, "segregation_energy_eV": -0.42}}, {"form": "off its site, 2.9 Å from the plane, with one Si site left empty 2.6 Å away", "such_places_per_nm2": 1.17, "r²SCAN": {"site_without_the_guest": {"neighbours": "4 Co at a mean 2.29 Å, 5 Si at a mean 2.57 Å and 2 N at a mean 3.20 Å", "Voronoi_volume_A3": 12.5}, "guest_off_that_site_A": 2.56, "guest_to_neighbours_A": {"Si": [2.33, 2.35, 2.37, 2.45, 2.49, 2.52, 2.55], "Co": [2.65, 2.71, 2.71, 2.74, 2.74, 2.83]}, "guest_Voronoi_volume_A3": 11.7, "largest_move_of_the_host_A": 1.12, "guest_Bader_charge_e": -0.87, "guest_Hirshfeld_moment_muB": 0.02, "segregation_energy_eV": -0.1}}, {"form": "off its site, 2.7 Å from the plane, with one Si site left empty 2.2 Å away", "such_places_per_nm2": 1.17, "r²SCAN": {"site_without_the_guest": {"neighbours": "4 Co at a mean 2.32 Å, 6 Si at a mean 2.66 Å and 1 N at a mean 3.02 Å", "Voronoi_volume_A3": 13.2}, "guest_off_that_site_A": 2.25, "guest_to_neighbours_A": {"Si": [2.35, 2.4, 2.41, 2.44, 2.46, 2.65, 2.67], "Co": [2.58, 2.68, 2.69, 2.74, 2.78, 2.89]}, "guest_Voronoi_volume_A3": 12.5, "largest_move_of_the_host_A": 0.39, "guest_Bader_charge_e": -0.73, "guest_Hirshfeld_moment_muB": 0.0, "segregation_energy_eV": -0.05}}, {"form": "off its site, 2.6 Å from the plane, with one Si site (the roomiest) left empty 2.2 Å away", "such_places_per_nm2": 1.17, "r²SCAN": {"site_without_the_guest": {"neighbours": "4 Co at a mean 2.36 Å, 6 Si at a mean 2.74 Å and 3 N at a mean 3.32 Å", "Voronoi_volume_A3": 13.8}, "guest_off_that_site_A": 2.16, "guest_to_neighbours_A": {"Si": [2.36, 2.37, 2.42, 2.43, 2.45, 2.61, 2.74], "Co": [2.59, 2.74, 2.75, 2.76, 2.77, 2.8]}, "guest_Voronoi_volume_A3": 12.6, "largest_move_of_the_host_A": 0.35, "guest_Bader_charge_e": -0.76, "guest_Hirshfeld_moment_muB": 0.03, "segregation_energy_eV": 0.07}}, {"form": "in place of Si, 0.7 Å from the plane (the tightest site)", "such_places_per_nm2": 1.17, "r²SCAN": {"site_without_the_guest": {"neighbours": "3 N at a mean 1.81 Å and 2 Co at a mean 2.28 Å", "Voronoi_volume_A3": 9.5}, "guest_off_that_site_A": 0.71, "guest_to_neighbours_A": {"N": [1.91], "Si": [2.27, 2.34, 2.61], "Co": [2.48, 2.49, 2.86]}, "guest_Voronoi_volume_A3": 11.4, "largest_move_of_the_host_A": 0.65, "guest_Bader_charge_e": -0.27, "guest_Hirshfeld_moment_muB": 0.27, "segregation_energy_eV": 0.42}}], "lowest_form": {"segregation_energy_eV": {"r²SCAN": -0.59, "PBEsol": -0.58, "RPBE": -0.72}, "agreement": "The methods agree on the sign. In r²SCAN, PBEsol and RPBE the interface binds the guest. They span 0.14 eV, or 19% of the largest."}, "cohesion": {"method": "The cell is parted between its two materials by 13 Å of vacuum, with a dipole correction, and relaxed. The change in the work of separation is the guest's energy on the faces less that in its lowest form at the interface (Rice and Wang's measure), so a positive one strengthens it and a negative one embrittles it. This is ideal brittle parting, with no plasticity, and it matters only as far as the guest gathers there. r²SCAN relaxed 3 of the potential's forms on the faces. The two materials stay joined at the cell's second interface.", "lab_check": "This sort missed its lab check, of the sign of a guest's effect on adhesion. With the guest in the lowest form that counted on either face, r²SCAN (in some cases r²SCAN+rVV10) had the right sign in 12 of 13 cases where it lowers a measured adhesion, and in 6 of 11 where it raises one (3 of 11 before we found values on oxides' faces unsound, and stopped counting them). With the guest kept on the wire's face those were 9 of 13 and 9 of 11. Most of the measurements are loose, and a bare face can be far more reactive than a real one.", "doubts": ["Some of these results are doubtful; see the notes after them."], "with_the_guest_on_the_face_of_the_wire": {"form": "2.1 Å beneath the outermost plane of the face of CoSi2, with one Si site left empty 2.1 Å away", "r²SCAN": {"site_without_the_guest": {"neighbours": "3 Co at a mean 2.27 Å and 3 Si at a mean 2.59 Å"}, "guest_off_that_site_A": 2.11, "guest_to_neighbours_A": {"Si": [2.38, 2.38, 2.38, 2.46, 2.46, 2.47, 2.48], "Co": [2.61, 2.61, 2.61, 2.67, 2.67, 2.67]}, "guest_Voronoi_volume_A3": 11.5, "largest_move_of_the_host_A": 0.15, "guest_Bader_charge_e": -0.73, "guest_Hirshfeld_moment_muB": 0.0, "change_in_work_function_eV": -0.31, "segregation_energy_eV": -0.8}, "PBEsol": {"guest_Hirshfeld_moment_muB": 0.0}, "RPBE": {"guest_Hirshfeld_moment_muB": 0.0}, "change_in_work_of_separation_eV_per_guest": {"r²SCAN": -0.2, "PBEsol": -0.26, "RPBE": -0.1}, "at_this_coverage": {"r²SCAN": {"J_m2": -0.04, "percent_of_the_clean_work": -1.2}}, "agreement": "The methods agree on the sign. In r²SCAN, PBEsol and RPBE it lowers the work of this parting, which may not be the easiest. They span 0.16 eV, or 62% of the largest."}, "with_the_guest_on_the_face_of_the_other_material": "No form there counted, so there's no value, though that parting may be the easier one.", "notes_on_the_results": {"doubts": ["The clean CoSi2 parts more easily within itself, so this isn't where the joint would break, and its own atoms may also gain by staying on the other face.", "So its faces are metastable, and the value of a guest that disturbs them is unsure by up to about 1.6 eV."]}}, "structure": {"about": "The lowest form at the interface, relaxed in r²SCAN, in Å, from the guest outwards. The interface is normal to z.", "cell": [[9.396, 3.255, 0.0], [-7.517, 6.51, 0.0], [-0.775, 0.227, 25.058]], "atoms": "Ru 0.00 0.00 0.00; Si -1.87 0.00 1.53; Si 2.28 0.16 0.81; Si -1.18 2.13 -0.34; N -0.40 0.44 2.41; Co 1.01 2.16 0.82; Si 0.53 1.57 -1.92; Si 0.29 -2.40 0.80; Co 2.08 -1.75 -0.38; Co 0.45 -0.55 -2.66; Si -1.43 -1.59 -1.83; Co -1.98 -1.99 0.44; N 0.59 -2.26 2.49; Si -3.40 -0.55 -0.58; N 2.49 -0.08 2.49; N -2.18 -1.58 2.41; Co -3.36 1.54 0.37; Si 2.44 -1.52 -2.47; Si 2.54 2.82 -0.50; Si -1.40 0.59 -3.52; N 1.49 2.64 2.55; N -3.09 1.01 2.36; Ta -0.62 -1.17 3.80; Co -1.39 2.75 -2.59; Ta 1.21 1.00 3.75; Si 4.06 -0.63 -0.75; Si -3.32 1.65 -1.94; Si -0.22 3.98 1.36; Si -1.57 -3.96 -0.56; N -1.23 3.24 2.59; Si 2.31 0.64 -3.61; Co -3.29 -0.48 -2.79; Ta -1.58 1.61 3.79; Co 2.33 2.75 -2.72; Si 0.44 -2.68 -3.60; Co 4.26 1.49 0.27; Ta 2.17 -1.70 3.76; Si 3.77 -2.69 0.80; Co -1.38 -3.73 -2.80; Si 4.24 1.63 -2.08; Si 0.45 -0.51 -5.02; N 3.48 -2.73 2.49; Co 2.31 -3.74 -2.67; Ta -3.48 -0.60 3.76; Si 0.48 3.83 -3.55; Co 4.27 -0.45 -3.01; N -0.33 0.49 5.26; Si -5.14 0.39 1.26; N -1.34 -4.55 2.43; Ta 0.32 3.72 3.90; Ta 0.31 -3.91 3.72; Si -3.22 -2.61 -3.62; Ta 4.06 0.52 3.74; Ta -2.49 -3.28 3.75; N -5.02 -1.05 2.33; N 0.62 -2.25 5.24; N 2.49 -0.06 5.23; Si 5.75 -0.22 0.89; Si -1.41 2.72 -5.01; Si -5.33 2.49 -0.41; N 5.33 -0.57 2.51; N -2.20 -1.68 5.24; Co -1.40 0.58 -5.82; Si -3.29 -0.51 -5.10; N 1.56 2.64 5.28; Ta -4.39 2.11 3.73; Co 5.79 -2.19 -0.24; N -3.15 1.04 5.24; Si 4.25 -2.75 -3.60; Si 2.33 2.73 -5.07; Si -5.18 0.60 -3.53; N -1.27 3.21 5.30; Co 2.32 0.55 -5.87; Co 0.48 -2.66 -5.88; Si -1.40 -3.75 -5.11; N -5.98 1.47 2.36; Ta 5.01 -2.20 3.80; Si 6.10 -1.52 -2.31; Si 2.34 -3.77 -5.06; Si 4.25 -0.52 -5.24; Ta -0.63 -1.14 6.68; Si 0.46 1.66 -6.61; N 3.43 -2.77 5.24; Ta 1.24 1.02 6.67; N -1.25 -4.39 5.26; Co 0.44 3.81 -5.82; Si -1.40 -1.58 -6.67; Ta -1.58 1.58 6.70; Ta 2.18 -1.69 6.68; Co -3.26 -2.67 -5.92; Si 2.35 -1.62 -6.70; N -5.03 -1.14 5.24; Ta -6.31 -0.09 3.78; Co -7.24 1.66 0.56; N 5.32 -0.58 5.23; Ta -3.46 -0.59 6.65; Si -3.29 1.62 -6.59; Si -7.12 1.66 -1.95; Ta 0.31 3.74 6.72; Ta 0.31 -3.86 6.69; Co 4.23 -2.72 -5.87; Co -5.19 0.57 -5.80; Ta 4.06 0.49 6.66; Ta -2.51 -3.31 6.66; Si 4.21 1.65 -6.61; N -5.96 1.57 5.24; N -0.33 0.48 8.12; Si -1.38 0.56 -8.13; Ta -4.40 2.12 6.68; N 0.60 -2.23 8.13; N 2.49 -0.06 8.10; Si 2.33 0.52 -8.16; N -2.20 -1.68 8.07; Si 0.43 -2.65 -8.16; Ta 4.99 -2.22 6.70; N 1.57 2.66 8.13; N -3.13 1.06 8.11; N -1.26 3.22 8.15; Si 0.43 3.81 -8.12; Co 0.49 1.64 -8.91; Ta -6.27 -0.05 6.69; Si 6.11 -1.61 -6.66; Si -3.29 -2.68 -8.19; N 3.43 -2.75 8.14; Co -1.42 -1.58 -9.01; N -1.25 -4.41 8.12; Co 2.36 -1.63 -9.08; Si 4.26 -2.68 -8.15; N -5.02 -1.14 8.09; Co -3.27 1.60 -8.88; Si -5.18 0.50 -8.08; Ta 1.25 1.03 9.54; N 5.31 -0.58 8.10; Ta -0.66 -1.14 9.61; Si -7.07 1.65 -6.57; Si 0.44 -0.48 -9.78; Ta -1.53 1.61 9.62; Co 4.19 1.61 -8.91; Ta 2.15 -1.68 9.62; Ta -3.43 -0.56 9.50; Si -1.39 2.74 -9.67; N -5.95 1.56 8.14; Si -3.33 -0.55 -9.73; Ta 0.32 3.72 9.62; Si 2.34 2.75 -9.69; Si 2.33 -3.87 -9.32; Ta 0.29 -3.89 9.62; Ta -2.50 -3.33 9.52; Ta 4.03 0.51 9.57; Si -1.40 -3.76 -9.75; Si 4.27 -0.52 -9.79; Ta -4.38 2.13 9.61; N -0.25 0.48 10.95; Co 6.11 -1.59 -9.00; Ta 5.01 -2.17 9.63; N 0.55 -2.28 10.88; N -2.28 -1.71 10.78; N 2.49 -0.02 10.97; Si 0.53 1.76 -11.15; N -3.09 1.03 10.84; N 1.59 2.58 10.99; Co -7.10 1.63 -8.85; Ta -6.24 -0.09 9.63; Si -1.45 -1.55 -11.30; N -1.26 3.27 11.02; Si 2.34 -1.30 -11.32; Si -3.25 1.65 -11.14; N 3.43 -2.74 10.88; N -1.37 -4.41 10.98; Si 4.11 1.60 -11.12; N -4.87 -1.13 10.94; N 5.30 -0.47 10.89; Si 1.41 0.95 12.05; Co 0.36 -0.29 -12.17; Co 2.41 -3.55 -11.42; Co -1.32 2.74 -11.94; N -5.94 1.55 10.87; Si -3.66 -2.24 11.77; Co -3.57 -0.63 -12.04; Co 2.40 2.77 -12.08; Co -1.22 -3.73 -12.03; Si -2.46 0.85 12.42; Si -0.07 -2.38 12.49; Si -0.22 4.15 12.20; Co 4.21 -0.40 -12.22; Si 6.15 -1.51 -11.30; Si -7.01 1.66 -11.11; Si 4.22 -2.71 -12.49; Si -5.17 0.95 -12.52"}, "run_times": ["relaxations with the learned potential PET-MAD, which propose the guest's sites, 3 runs (96 to 189 atoms): 38 to 589 s each on 16 vCPUs (AMD EPYC, Intel Xeon).", "r²SCAN relaxation, 15 runs (96 to 189 atoms): 70 to 2,476 s each on 8 vCPUs (AMD EPYC, AMD EPYC 9755, Intel Xeon).", "r²SCAN single point, with a search for lower electronic states, in the DFT code, 2 runs (96 atoms): 477 to 795 s each on 8 vCPUs (AMD EPYC).", "PBEsol stresses of the perfect crystal, for its lattice, in the DFT code (3 atoms): 6 s on 16 vCPUs (AMD EPYC).", "PBEsol single point, with a search for lower electronic states, in the DFT code, 2 runs (96 atoms): 230 to 275 s each on 8 vCPUs (AMD EPYC, Intel Xeon).", "RPBE stresses of the perfect crystal, for its lattice, in the DFT code (3 atoms): 6 s on 16 vCPUs (AMD EPYC).", "RPBE single point, with a search for lower electronic states, in the DFT code, 2 runs (96 atoms): 225 to 282 s each on 8 vCPUs (AMD EPYC, Intel Xeon).", "r²SCAN single point, with a search for lower electronic states, in the DFT code, 8 runs (189 atoms): 1,584 to 3,547 s each on 16 vCPUs (AMD EPYC, Intel Xeon).", "PBEsol single point, with a search for lower electronic states, in the DFT code, 3 runs (189 atoms): 35 to 63 s each on one H100.", "PBEsol single point, with a search for lower electronic states, in the DFT code, 2 runs (189 atoms): 30 to 63 s each on one H200.", "RPBE single point, with a search for lower electronic states, in the DFT code, 3 runs (189 atoms): 33 to 111 s each on one H100.", "RPBE single point, with a search for lower electronic states, in the DFT code, 2 runs (189 atoms): 41 to 115 s each on one H200.", "r²SCAN relaxation (189 atoms): 17 s on one H200.", "r²SCAN relaxation, 4 runs (189 atoms): 17 to 37 s each on one H100.", "r²SCAN single point, with a search for lower electronic states, in the DFT code (189 atoms): 285 s on one H200.", "r²SCAN single point, with a search for lower electronic states, in the DFT code, 2 runs (189 atoms): 278 to 304 s each on one H100."]}